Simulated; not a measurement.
{"formula": "Ba3V2O8", "space_group": "R-3m", "property": "the optical frequencies, with the atoms that move in each", "method": {"name": "lattice dynamics at Γ, starting from the crystal as relaxed in HSE06", "program": "our DFT code", "run_in": "HSE06", "as_run": ["Our DFT code calculated the vibrations at Γ by perturbation theory in HSE06, for the relaxed crystal. The force constants come from a coarser k-mesh than usual, and are corrected by the change that r²SCAN shows between the two."], "in_general": "The harmonic frequencies at the zone centre of the primitive cell are calculated in the ground state's own method and magnetic order, for a metal or an insulator. They leave out the longitudinal shift, anharmonicity and the rest of the zone, so they can't show that a crystal is stable. Against 15 or more crystals' measurements, r²SCAN's and HSE06's highest frequency was typically 2 or 3% off, more if soft. Our DFT code gives the force constants, or VASP the forces on displaced atoms, from which our own scripts take them. The scripts impose the crystal's symmetry and the acoustic sum rule, and find the modes."}, "notes": ["Our DFT code calculated the vibrations at Γ by perturbation theory in HSE06, for the relaxed crystal. The force constants come from a coarser k-mesh than usual, and are corrected by the change that r²SCAN shows between the two."], "values": {"lowest_optical_vibration_at_Γ_in_cm⁻¹": 38, "highest_vibration_at_Γ_without_the_longitudinal_shift_in_cm⁻¹": 899}, "structure": {"cell": {"a": 5.806, "c": 21.255}, "sites": [["Ba", "3a", 0, 0, 0], ["Ba", "6c", 0, 0, 0.2052], ["V", "6c", 0, 0, 0.407], ["O", "6c", 0, 0, 0.3279], ["O", "18h", 0.1598, 0.8402, 0.5662]], "relaxed_in": "HSE06", "starting_structure": "a measured one from the Crystallography Open Database"}, "notes_on_the_results": {"notes": ["Optical vibrations at Γ in cm⁻¹, each with the element that has the largest share of its kinetic energy: 38 (×2, 69% Ba), 77 (100% O), 92 (×2, 50% Ba), 96 (×2, 99% Ba), 105 (96% Ba), 105 (100% O), 123 (×2, 58% O), 132 (100% Ba), 153 (36% Ba), 163 (×2, 79% O), 166 (×2, 99% O), 177 (51% V), 332 (×2, 99% O), 354 (×2, 93% O), 363 (×2, 80% O), 382 (78% O), 389 (×2, 80% O), 426 (91% O), 797 (×2, 63% O), 803 (×2, 63% O), 834 (73% O), 860 (65% O), 887 (99% O), 899 (94% O). In a polar crystal these are the transverse frequencies.", "Each element's frequency in cm⁻¹, if one of its atoms moved in every primitive cell, all in step, with the other atoms held, as a root mean square over sites and directions: Ba 95, V 529 and O 477. The root mean square of all the frequencies at Γ, with the three acoustic ones as zero, is 431 cm⁻¹."]}, "run_times": {"this_calculation": ["Our DFT code, HSE06 DFPT Γ-point phonons with their ground state (13 atoms, 25 k-points): 2.4 min on 16 vCPUs (AMD EPYC).", "Our DFT code, r²SCAN DFPT Γ-point phonons with their ground state, 2 runs (13 atoms): 9 s (25 k-points) and 12 s (4×4×4 k-mesh) on 16 vCPUs (AMD EPYC).", "Together these used 43 vCPU-minutes."]}}